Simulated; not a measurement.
{"formula": "CmIrO4", "space_group": "P2_1/c", "property": "electric field gradients and quadrupole couplings", "method": {"name": "r²SCAN", "program": "dft", "known_error": "These runs use the DFT code's usual PAW data, as the ground state did."}, "notes": ["The gradients are for atoms at rest. Vzz is the tensor's principal value of largest size. A coupling is the size of eQVzz/h, for the isotope's tabulated quadrupole moment Q (Stone, IAEA, INDC(NDS)-0833, 2021). A site's number counts its element's sites in the structure's order.", "Spin–orbit coupling is left out, which can move the gradients at and beside Cm and Ir. In our tests it moved some heavy elements' by next to nothing, and Bi's in Bi₂Se₃ by over half.", "The gradients are those of the magnetic state, whose order, uneven filling of the orbitals or slight distortion can give a site a gradient or an asymmetry that the structure's symmetry forbids. Where it makes a site's atoms differ, the largest is given. An NQR line leaves out the hyperfine field of that order, which would split it.", "The gradient at Ir depends on how its open d shell is filled, which spin–orbit coupling, left out here, can change. In our tests on four salts of Fe with nearly degenerate d orbitals, the splittings were mostly 1.6 to 3 times too large.", "The remaining notes are on the crystal's structure and ground state.", "Nearly all the compounds of Cm from which the hull is built are copies of like elements' compounds, so a missing competing phase is likelier than usual.", "Without a U, r²SCAN can turn an insulating oxide or halide with moments into a metal.", "The magnetic orders were compared without spin–orbit coupling, which is strong on Ir, and can change which is lowest.", "r²SCAN can give a metal moments that are too large, or that the real one lacks, and can choose the wrong order."], "caution": "Some of these results are doubtful; see the notes after them.", "structure": {"cell": {"a": 7.559, "b": 5.438, "c": 7.502, "beta": 99.89}, "sites": [["Cm", "4e", 0.16, 0.2229, 0.3977], ["Ir", "4e", 0.3379, 0.729, 0.2014], ["O", "4e", 0.1128, 0.527, 0.1755], ["O", "4e", 0.1828, 0.0047, 0.1268], ["O", "4e", 0.333, 0.6338, 0.948], ["O", "4e", 0.4412, 0.0906, 0.7974]], "relaxed_in": "r²SCAN", "starting_structure": "a guess, made by putting other elements into another crystal's structure, with its cell estimated from like compounds, by learned potentials and a fit to DFT's volumes"}, "values": {"sites": {"Cm": {"Vzz_1e21_V_per_m2": null}, "Ir": {"Vzz_1e21_V_per_m2": 7.39, "asymmetry": 0.99, "isotope": "191Ir", "quadrupole_coupling_size_MHz": 146, "highest_NQR_line_MHz": 83.9}, "O1": {"Vzz_1e21_V_per_m2": 8.06, "asymmetry": 0.1, "isotope": "17O", "quadrupole_coupling_size_MHz": 4.99, "highest_NQR_line_MHz": 1.49}, "O2": {"Vzz_1e21_V_per_m2": 7.83, "asymmetry": 0.25, "isotope": "17O", "quadrupole_coupling_size_MHz": 4.85, "highest_NQR_line_MHz": 1.44}, "O3": {"Vzz_1e21_V_per_m2": 11.0, "asymmetry": 0.25, "isotope": "17O", "quadrupole_coupling_size_MHz": 6.81, "highest_NQR_line_MHz": 2.02}, "O4": {"Vzz_1e21_V_per_m2": 8.52, "asymmetry": 0.2, "isotope": "17O", "quadrupole_coupling_size_MHz": 5.27, "highest_NQR_line_MHz": 1.57}}}, "ground_state": {"method": "r²SCAN", "program": "dft", "energy_above_hull_meV_per_atom": 15, "magnetic_order": "ferrimagnetic"}, "notes_on_the_results": {"notes": ["In 10²¹ V/m², Vzz comes out as +37.7 (asymmetry 0.56) at Cm. That isn't given as a value, since the f shell may be partly filled, and this calculation can't be relied on for which of its orbitals are filled.", "By Löwdin's projections in the DFT code, Ir's d orbitals hold 6.80 electrons, and dxy + dx²−y² − (dxz + dyz)/2 − dz² is −0.01, with z along the axis of Vzz. These counts move charge from anions to cations, so they compare only between sites with like neighbours, and to about 0.03 electron. A positive imbalance makes Vzz more positive, but uneven p orbitals, which aren't counted, often outweigh it.", "The gradient at Ir is less sure than the known error says.", "At O1, O2, O3 and O4, a coarser mesh of k-points may change the gradient by up to a quarter, or by 0.04 × 10²¹ V/m² where it is small.", "Where the asymmetry is near 1, Vzz's sign and axis say little."]}, "run_times": {"this_property": ["r²SCAN single point with electric field gradients (24 atoms, 648 k-points, spin-polarised): 4.2 min on 16 vCPUs (Intel Xeon).", "r²SCAN single point with electric field gradients on a coarser k-mesh as a check (24 atoms, 300 k-points, spin-polarised): 69 s on 16 vCPUs (Intel Xeon).", "r²SCAN single point (24 atoms, 336 k-points, spin-polarised): 3.2 min on 16 vCPUs (Intel Xeon).", "Together these used 2.3 vCPU-hours."]}}